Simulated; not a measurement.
{"formula": "Fe5O2F8", "space_group": "P2_1/c", "property": "orbital make-up of the electronic states", "method": {"name": "r²SCAN+U (U = 2.5 eV on Fe), with Löwdin's projections of the states", "program": "our DFT code", "known_error": "In our tests on eleven compounds of Cr to Ni, VASP's U, which acts on other orbitals than our DFT code's, gave the d states 1 to 9 points more of the valence edge, in one made the lowest empty state another band's, and moved the d states' centre up by up to 0.4 eV and the anion's p down by up to 0.6 in the five where those were compared, while another choice of orbitals often changes a share by 10 to 60% of itself."}, "notes": ["Our DFT code projects the states on free atoms' orbitals, made orthogonal by Löwdin's method, and our own script averages over energy, so counts and shares are approximate.", "A shell's centre is the mean energy of the middle 80% of its filled states, over all its element's atoms, and its marks are the means around their 10% and 90% points. Its count includes its share of the bonds, so a formally empty shell has one too.", "What a shell has below the lowest energy that is counted, as in the 2s bands of N, O and F, is left out, so its count can be short.", "Energies are from the valence-band top, and states are counted down to −12 eV. A shell may have gaps between its marks, so its centre is a mean and needn't be a level. Weight in a distant band can pull a mark far out, and the centre too.", "The U lowers the filled states of the shell that it acts on and raises the empty ones, so these figures depend on its size.", "The shares of the highest filled and the lowest empty state are means over any states that are degenerate with them. Those within 0.3 eV can differ, since a flatter band nearby can outweigh that state.", "The rest of the states lies in shells that aren't named, such as most elements' outer s, or in no orbital, as between the atoms. Most metals' empty p shells aren't projected on, so their neighbours' counts and shares take in part of that weight.", "The remaining notes are on the crystal's structure and ground state.", "In our tests on five chlorides and bromides, the gap in r²SCAN with a U was up to 1.5 eV too narrow. We have tested no fluoride, whose gap may be several eV too narrow.", "r²SCAN+U can choose the wrong magnetic order, or give one to a crystal that really has none."], "caution": "The crystal's structure or ground state is in some doubt; see the notes after the results.", "values": {"filled_shells": {"Fe 3d": {"electrons_per_atom": 5.9, "centre_eV": -4.71, "lower_mark_eV": -8.4, "upper_mark_eV": -1.0}, "O 2p": {"electrons_per_atom": 5.2, "centre_eV": -3.51, "lower_mark_eV": -6.5, "upper_mark_eV": -1.8}, "F 2p": {"electrons_per_atom": 5.7, "centre_eV": -5.61, "lower_mark_eV": -7.6, "upper_mark_eV": -3.7}}, "shares_within_0.3_eV_of_the_valence_band_top_percent": {"Fe 3d": 95, "F 2p": 4, "the rest": 1}, "shares_within_0.3_eV_of_the_conduction_band_bottom_percent": {"Fe 3d": 90, "O 2p": 5, "F 2p": 3, "the rest": 1}, "shares_of_the_highest_filled_state_percent": {"Fe 3d": 94, "F 2p": 6}, "shares_of_the_lowest_empty_state_percent": {"Fe 3d": 96, "F 2p": 3, "the rest": 1}, "other_spins_edge_below_the_valence_band_top_eV": 0.8, "other_spins_edge_above_the_conduction_band_bottom_eV": 1.88, "top_and_bottom_have_opposite_spins": true}, "structure": {"cell": {"a": 7.841, "b": 4.675, "c": 10.768, "beta": 116.95}, "sites": [["Fe", "2a", 0, 0, 0], ["Fe", "4e", 0.1992, 0.0344, 0.7812], ["Fe", "4e", 0.3749, 0.0163, 0.5886], ["O", "4e", 0.1752, 0.2049, 0.6207], ["F", "4e", 0.0043, 0.7262, 0.683], ["F", "4e", 0.2256, 0.6741, 0.4565], ["F", "4e", 0.391, 0.1974, 0.4133], ["F", "4e", 0.4048, 0.7062, 0.278]], "relaxed_in": "r²SCAN+U (U = 2.5 eV on Fe)", "starting_structure": "a calculated one from the Alexandria database"}, "ground_state": {"method": "r²SCAN+U", "program": "our DFT code", "energy_above_hull_meV_per_atom": 47, "magnetic_order": "ferrimagnetic"}, "notes_on_the_results": {"notes": ["The remaining notes are on the crystal's structure and ground state.", "The electrons with a U may settle in several states, and this is the lowest that a search found in this cell."]}, "run_times": {"this_property": ["Our DFT code, r²SCAN+U single point with density of states (30 atoms, 72 k-points, 576-point k-mesh for the density of states, spin-polarised): 10 min on 16 vCPUs (Intel Xeon)."]}}